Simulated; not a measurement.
{"formula": "KPb2OsO6", "space_group": "P2_1/c", "property": "plasma frequency and Fermi velocity", "method": {"name": "r²SCAN", "program": "The DFT code and BoltzTraP2 26.3.1", "known_error": "In our tests on 28 metals, its plasma frequencies missed the measured ones by 13% in the median and were mostly too high, most of all in the magnets Fe and FeSn, at 1.7 and 2.6 times the measured."}, "notes": ["BoltzTraP2 interpolated the bands from 490 irreducible k-points. The sums over the Fermi surface are at 300 K, without spin–orbit coupling. The plasma frequency is Drude's, unscreened. All electrons are taken to have one mean free path λ, which isn't calculated. Correlations that make electrons heavier are left out.", "These are the figures of the magnetic order that is given, and can change much with that order.", "The remaining notes are on the crystal's structure and ground state.", "Without a U, r²SCAN can turn an insulating oxide or halide with moments into a metal.", "The magnetic orders were compared without spin–orbit coupling, which is strong on Os, and can change which is lowest.", "r²SCAN can give a metal moments that are too large, or that the real one lacks, and can choose the wrong order."], "caution": "Some of these results are doubtful; see the notes after them.", "structure": {"cell": {"a": 5.657, "b": 6.564, "c": 9.994, "beta": 123.26}, "sites": [["K", "2a", 0, 0, 0], ["Pb", "4e", 0.2177, 0.0393, 0.7216], ["Os", "2d", 0.5, 0, 0.5], ["O", "4e", 0.1876, 0.1458, 0.4845], ["O", "4e", 0.2485, 0.7123, 0.8908], ["O", "4e", 0.418, 0.1095, 0.3032]], "relaxed_in": "r²SCAN", "starting_structure": "a calculated one from the Alexandria database"}, "values": {"plasma_frequency_eV": 1.22, "rms_fermi_velocity_1e5_m_per_s": 2.28, "resistivity_times_mean_free_path_1e-16_ohm_m2": 80.1, "lowest_plasma_frequency_eV": 1.05, "highest_plasma_frequency_eV": 1.48, "resistivity_times_mean_free_path_along_best_axis_1e-16_ohm_m2": 55.9, "resistivity_times_mean_free_path_along_worst_axis_1e-16_ohm_m2": 106, "spin_polarisation_of_current_percent": 100}, "ground_state": {"method": "r²SCAN", "program": "dft", "energy_above_hull_meV_per_atom": 16, "magnetic_order": "ferromagnetic", "kind_of_order_is_decided_in_this_method": false}, "notes_on_the_results": {"notes": ["The plasma frequency is 1.48 eV at 13° from a, 1.09 along b and 1.05 at 13° from the normal to the ab plane, with a root mean square of 1.22.", "The resistivity times λ is 55.9 × 10⁻¹⁶ Ω m² at 16° from the normal to the bc plane, 98.2 along b and 106 at 16° from c, with a harmonic mean of 80.1.", "The mean plasma frequency is 1.22 eV for the majority spin and 0.01 eV for the minority spin, which add in squares. In these sums the two spins have 0.17 and 0.00 states per eV and atom. With one relaxation time, the current's spin polarisation is 100%, in favour of the majority spin.", "In this method it has few carriers, whose number rests on a slight overlap of the bands, so these figures are only rough.", "The remaining notes are on the crystal's structure and ground state.", "The magnetic order is undecided, since the lowest states are too close to rank with confidence."]}, "run_times": {"this_property": ["r²SCAN single point with band energies, 5 runs (20 atoms, 288 k-points, spin-polarised): from 63 s to 2.5 min (both of those: bands at 320 k-points) on 16 vCPUs (Intel Xeon), summing to 8.6 min.", "BoltzTraP2, band interpolation and Boltzmann transport, 3 runs (20 atoms, 10 bands): from 3 s (74 irreducible k-points) to 4 s (490 irreducible k-points) on 4 vCPUs (Intel Xeon), summing to 11 s.", "Together these used 2.3 vCPU-hours."]}}